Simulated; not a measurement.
{"formula": "Ba6RhAg", "space_group": "R-3", "property": "magnetic ground state among collinear orders", "method": {"name": "r²SCAN", "program": "dft", "known_error": "On metals with no moment on V to Ni or in an f shell in our tests, it told rightly whether a magnet has a net moment or is an antiferromagnet in 4 of 7, gave moments to 7 of 18 that have no magnetic order, and made weak magnets' moments several times too large. Its competing phases and elements may have used any of our builds. Put on one zero, their energies agreed within 0.13 meV per atom in nine of ten, but about one magnetic run in fifty ended in another state."}, "notes": ["The moments are spins alone, and a site's is that within a sphere whose radius is about 0.4 of its atom's shortest bond.", "r²SCAN can give a metal moments that are too large, or that the real one lacks, and can choose the wrong order."], "caution": "Some of these results are doubtful; see the notes after them.", "structure": {"cell": {"a": 7.932, "c": 22.861}, "sites": [["Ba", "18f", 0.0009, 0.3149, 0.9213], ["Rh", "3a", 0, 0, 0], ["Ag", "3b", 0, 0, 0.5]], "relaxed_in": "r²SCAN", "starting_structure": "a calculated one from the Alexandria database"}, "values": {"magnetic_order": "ferromagnetic", "kind_of_order_is_decided_in_this_method": false, "net_moment_μB_per_formula_unit": 0.58, "magnetisation_T": 0.016, "site_moments_μB": {"Rh": 0.06, "Ag": -0.04}, "spin_polarisation_at_fermi_level_percent": -20, "list_of_orders": [{"order": "parallel spins", "energy_meV_per_magnetic_atom": 0}, {"order": "no moments", "energy_meV_per_magnetic_atom": 30}]}, "ground_state": {"method": "r²SCAN", "program": "dft", "energy_above_hull_meV_per_atom": 23}, "notes_on_the_results": {"notes": ["By their coarse meshes of k-points, the list's energies can be several meV off.", "The polarisation is averaged over about 0.1 eV, and is negative since it favours the minority spin.", "The magnetic order is undecided, since no order with opposed spins was tried. The values are for parallel spins.", "This is the lowest state found from two collinear starts. The list's distances and energies, per Rh or Ag atom, are from rougher runs with fewer k-points, on the structure relaxed from parallel spins. With the two compared states relaxed and with the full k-points, the best other state lies 25 meV per Rh or Ag atom higher. Most of the moment lies outside the spheres of the atoms that count as magnetic, so these energies aren't couplings between those atoms' spins."]}}